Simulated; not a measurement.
{"formula": "RbCl", "space_group": "Fm-3m", "property": "sound speeds, the Debye temperature, and rough estimates of the thermal conductivity", "method": {"name": "Christoffel's equation for sound, starting from the crystal as relaxed in r²SCAN+D4", "program": "dft", "run_in": "r²SCAN+D4", "by_quantity": ["Debye temperature, longitudinal speed of sound, transverse speed of sound: r²SCAN+D4, from the elastic constants"], "in_general": "The elastic constants, from strained cells in the ground state's own method, give the speeds and the Debye temperature. Cahill's model gives the conductivity of a glass, and Slack's formula a rough one for the crystal, with no scattering calculated and the anharmonicity guessed from Poisson's ratio. In our test on 51 measured crystals, with r²SCAN's elastic constants, Slack's was typically off by a factor of 2.6, either way. The ground state's own program gives the stresses. Our own scripts fit the elastic constants to them, and apply the published formulas."}, "values": {"longitudinal_sound_speed_of_a_polycrystal_in_km/s": 3.2, "shear_sound_speed_of_a_polycrystal_in_km/s": 1.74, "Debye_mean_of_the_sound_speeds_in_km/s": 1.84, "highest_sound_speed_in_any_direction_in_km/s": 3.89, "lowest_sound_speed_in_any_direction_in_km/s": 1.29, "acoustic_impedance_of_a_polycrystal_in_MRayl": 9.0, "Debye_temperature_from_the_elastic_constants_in_K": 166, "least_lattice_thermal_conductivity_at_300_K_by_Cahill's_model_in_W/(m_K)": 0.33, "lattice_thermal_conductivity_at_300_K_by_Slack's_formula_in_W/(m_K)": 2.1}, "structure": {"cell": {"a": 6.59}, "sites": [["Rb", "4a", 0, 0, 0], ["Cl", "4b", 0.5, 0.5, 0.5]], "relaxed_in": "r²SCAN+D4", "starting_structure": "a measured one from the Crystallography Open Database"}, "notes_on_the_results": {"notes": ["Sound, from the elastic constants by the DFT code's r²SCAN+D4: in a polycrystal 3.20 km/s lengthwise and 1.74 in shear, from a bulk modulus of 17.4 GPa, a shear modulus of 8.5 GPa and a density of 2.81 g/cm³. Its acoustic impedance is 9.0 MRayl.", "The three waves' speeds in km/s are 3.89, 1.29 and 1.29 along a. Over all directions they range from 1.29 to 3.89.", "Debye temperature: 166 K, from a mean speed of 1.84 km/s, which is over the single crystal's directions and weights the slowest waves most.", "Cahill's model gives 0.33 W/(m K) at 300 K for the conductivity that its lattice would have as a glass, which is roughly the least that it could have.", "Slack's formula gives 2.1 W/(m K) at 300 K, for 2 atoms in the primitive cell and a Grüneisen parameter of 1.71, which is only guessed from Poisson's ratio, 0.29. No scattering of phonons was calculated.", "A scan of these strained cells with the program dftd4 found no sharp step in D4."]}, "run_times": {"this_calculation": ["r²SCAN+D4 relaxation in a fixed cell for the elastic constants, 3 runs (2 atoms, 7×7×7 k-mesh, 1 step): 1 to 4 s each on 4 vCPUs, summing to 9 s.", "dftd4, D4 dispersion coefficients under strain (2 atoms): 1 s on 4 vCPUs (AMD EPYC).", "Together these used 40 vCPU-seconds."]}}